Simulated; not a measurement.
{"formula": "As2O5", "space_group": "P2_12_12_1", "property": "point defect", "of": {"defect": "F on O's site", "site": ["O", "4a", 0.0965, 0.3161, 0.5408]}, "method": {"name": "r²SCAN supercell at one k-point, searched from several starting structures in PBEsol, corrected for its size, and set against HSE06's band edges", "program": "VASP 6.6.1, with our DFT code for the band edges and the permittivity, and pydefect 0.10.1 for the correction"}, "notes": ["The remaining notes are on the crystal's structure and ground state.", "The gap in r²SCAN is typically 20 to 30% too narrow, by our tests."], "caution": "Some of these results are doubtful; see the notes after them.", "values": {"host_band_gap_eV": 3.77, "stable_charges": [1, 0], "further_charges_may_be_stable": true, "transition_levels": [{"charges": "+1/0", "above_valence_band_eV": null, "below_conduction_band_eV": null}], "formation_energy_with_fermi_level_at_valence_band_top_eV": {"+1": -2.06, "0": null, "-1": 4.97}, "formation_energy_with_fermi_level_in_mid_gap_eV": -0.18, "growth_for_these_energies": {"chemical_potentials_from_elements_at_0_K_eV": {"F": -2.49, "O": -1.03}, "in_equilibrium_with": ["solid AsO₂ from the Materials Project", "solid AsOF from Alexandria"]}, "unpaired_electrons": {"+1": 0, "0": 1}}, "structure": {"cell": {"a": 4.643, "b": 8.49, "c": 8.692}, "sites": [["As", "4a", 0.1156, 0.0326, 0.284], ["As", "4a", 0.1221, 0.6528, 0.902], ["O", "4a", 0.0492, 0.0049, 0.4748], ["O", "4a", 0.0965, 0.3161, 0.5408], ["O", "4a", 0.1392, 0.1088, 0.7538], ["O", "4a", 0.1755, 0.52, 0.3306], ["O", "4a", 0.2109, 0.2233, 0.2525]], "relaxed_in": "r²SCAN", "starting_structure": "a measured one from the Crystallography Open Database"}, "ground_state": {"method": "r²SCAN", "program": "our DFT code", "energy_above_hull_meV_per_atom": 0, "magnetic_order": "none"}, "notes_on_the_results": {"notes": ["Charges from +1 to −1 were calculated, in a supercell of 84 atoms whose images lie 9.7 Å apart. There, at one mean-value k-point, away from Γ, VASP relaxed twelve defect structures with PBEsol, and then, with r²SCAN, the best at each charge that the defect held. A relaxation stops, often at its first step in the second functional, once it is predicted to gain under 4 meV more in the first or 8 meV in the second, and that gain is counted. One that runs out of steps may have up to 50 meV left. The size correction (after Kumagai and Oba) uses a static permittivity of 7.9 to 10.5 by axis. Of three sites it is on the one that is lowest at a charge of +1, by 0.74 and 0.74 eV in PBEsol. Its other charges were started only there, and on another site its levels may differ. Of the five sites that O has, only three were calculated.", "Aligned by the mean electrostatic potential, HSE06's valence-band top lies 0.91 eV below r²SCAN's, and its conduction-band bottom 0.38 eV above r²SCAN's, whose gap is 2.48 eV with the supercell's settings. Unless it is said below, a deep level stays put while those edges move, so its depth changes by that edge's shift.", "It isn't known whether the defect can turn negative.", "At a charge of +1, it has 2 As at 1.97 Å, where O had 2 As at 1.79 Å. At a charge of 0 the defect has the localised electron. 30% of its orbital is on one As, with 44% in all on four O nearby. The As's 5 bonds to O, of 1.77 to 1.83 Å, lengthen by between 0.01 and 0.12 Å, and its bond to F, of 1.97 Å, lengthens by 0.29 Å. Another bond of 1.98 Å, between one As and one F, shortens by 0.17 Å.", "At a charge of −1 it or the atoms near it can rearrange, but the best such structure that was found misses being stable by 0.17 eV where it comes nearest: it has 1 As at 1.78 Å, where O had 2 As at 1.79 Å (of which 1 As is now 2.39 Å away), and lies 0.4 Å off the site, and one O atom has moved 0.9 Å away from the defect's site.", "By these energies the crystal can't form from O₂ at 1000 K and 1 bar (−1.10 eV for O), so the growth that needs the least of that gas is taken, whether or not it is the best.", "The following capture's numbers are only for information, and aren't settled, since the energy of one of its two charges isn't. At a charge of 0 the defect can capture a hole from the valence-band top, which frees 3.10 eV. The atoms then move, by 2.3 amu^½ Å in mass-weighted distance, and give 1.36 eV to phonons, so the emission peaks at 1.74 eV. Of that relaxation, 0.33 eV is the correction for the cell's size, mostly for the ions' polarisation beyond it. The motion and its forces are only those within the cell. By the forces that set off that motion, the phonons' mean energy is 76 meV, and so the Huang–Rhys factor is 18. That makes the band 0.76 eV wide at half its height in the cold, and 0.80 eV at 300 K. The two states' parabolas cross 0.56 eV up, which is the classical barrier to capture without light. Any error in HSE06's gap passes into these energies.", "At a charge of −1 the extra electrons spread widely from each of the search's usual starting structures that settled in PBEsol, whose conduction band lies too low. So three distorted starting structures were relaxed again at a k-point where that band lies 0.84 eV higher. The lowest structure that kept those electrons localised was relaxed in r²SCAN at the usual k-point, and kept them there too.", "At a charge of 0 the electron is loosely trapped. In our tests such ones came out up to 1.1 eV deeper than in HSE06, so that charge's energy and levels aren't settled.", "These numbers aren't settled, and are only for information. With the Fermi level at the valence-band top, the formation energy came out at 1.04 eV at a charge of 0. A localised carrier's energy is from an orbital of the distorted cell without it, and moves with its band edge from r²SCAN to HSE06. Counted from the valence-band top, the runs put the level (+1/0) at 3.10 eV.", "With the Fermi level less than 2.06 eV above the valence-band top its energy is below zero, so it would form until it had pushed the Fermi level back.", "Only the nearest neighbours are listed, so longer bonds may be left out. HSE06 often makes so wide a gap too narrow, by a few tenths of an eV or, in the widest, by over 2 eV, so levels may lie further from one edge or both than is given, and one just inside the true gap may be missed. The edges' error also passes into the formation energies of charged states, and of those with a shallow or localised carrier."], "on_the_method": {"known_error": "Twenty donors' levels were 0.15 eV from measured ones on average, but the seven deeper than 0.1 eV were 0.4 off and the worst 1.4; formation energies were 0.5 eV off for Schottky and Frenkel pairs, nearly all in halides, and a like calculation of neutral oxygen vacancies was 0.8 eV off."}}, "run_times": {"this_property": ["Our DFT code, r²SCAN single point (28 atoms, 45 k-points): 20 s on 4 vCPUs (Intel Xeon).", "Our DFT code, HSE06 single point (28 atoms, 45 k-points): 86 s on 16 vCPUs (AMD EPYC).", "Our DFT code, r²SCAN single point with band energies (28 atoms, 72 k-points, bands at 4 k-points): 37 s on 4 vCPUs (Intel Xeon).", "Our DFT code, r²SCAN DFPT Γ-point phonons, permittivity and Born charges with their ground state (28 atoms, 54 k-points, further k-points of its own for the field's response): 2.8 min on 16 vCPUs (AMD EPYC).", "pydefect, finite-size charge corrections, 15 runs: 2 to 3 s each on 4 vCPUs (AMD EPYC), summing to 34 s.", "Its runs, timed or not, include those on the perfect crystal, and any on an element, but not those behind its hull of competing phases."]}}